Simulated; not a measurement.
{"title": "BH₂* → BH* + H*, at two neighbouring top atoms (C–BH₂ and bare C) on otherwise H-covered diamond(111)", "sort": "decomposition of an adsorbed fragment", "process": "epitaxy on diamond from the vapour, or its doping, pretreatment or contamination", "equation": "BH₂* → BH* + H*", "surface": "H-covered diamond(111): unreconstructed. Each dangling bond bears H, except at the reacting site. The site is two neighbouring top atoms (C and C), of which the first bears BH₂ and the second nothing. What it costs to uncover a site isn't counted. In the equation, * marks a group on the surface.", "series": [{"series": "decomposition of an adsorbed fragment, as the reaction changes (crystal: diamond; face: (111); cover of the other sites: H; site: two neighbouring top atoms; other atom's group: nothing)", "what_changes": "the reaction", "here": "BH₂* → BH* + H*, at two neighbouring top atoms (C–BH₂ and bare C)"}, {"series": "decomposition of an adsorbed fragment, as the face changes (reaction: BH₂* → BH* + H*; crystal: diamond; cover of the other sites: H; other atom's group: nothing)", "what_changes": "the face", "here": "(111), at two neighbouring top atoms (C–BH₂ and bare C)"}], "method": {"slab": "The slab has 6 atomic layers, and was built at the bulk's r²SCAN+rVV10 lattice constants. Its lowest two layers are held, as is the underside's ending of H. The top's reconstruction and cover were chosen, and weren't tested against others. For this record DFT relaxed all but the 48 held atoms of the slab's 129 (BC₉₆H₃₂), in a periodic cell of 10.06 by 10.06 Å at 120° (0.88 nm²) that is 20 Å high. Any DFT that went into making the slab beforehand, as for its lattice constants, was done in our DFT code, another plane-wave PAW code.", "dft": "Plane-wave PAW DFT in VASP 6.6.1, with a cutoff of 500 eV, a 2×2 mesh of k-points shifted from Γ by 0.5 and 0.5 of a step, Gaussian smearing of 0.02 eV and a dipole correction. The PAW datasets are VASP's B_GW, C_GW_new and H_GW, whose projectors are applied in real space on slabs. Structures were converged on r²SCAN+rVV10's own forces, to 0.03 eV/Å unless a doubt says otherwise, by our optimiser, in which a learned potential only chooses the next point. Each energy is then a single point from a fresh start, with its total moment held at a whole number. Where a closed shell on a slab had orbitals that polarise easily, or a narrow gap, a start with opposed moments was tried too, and a triplet if that won, if the gap was narrow or, in r²SCAN+rVV10, if one atom had filled and empty levels close together. A molecule with a small gap was tried at other total moments. Other methods began from r²SCAN+rVV10's moments, and on a slab kept an open shell's total. The lowest state is given, and that search can miss a lower one. The values in HSE06-D3(BJ), rev-vdW-DF2 and RPBE are such single points on r²SCAN+rVV10's structures, and not those methods' own minima or saddles. RPBE has no dispersion term, so can put a state that dispersion binds, as it does a large adsorbed molecule, far too high. Short launches in RPBE start each run, seed its spins, and print the charges of r²SCAN+rVV10's orbitals, which they then hold still. Their energies and forces, of which VASP can warn, aren't used.", "search": "Paths were searched with the potential PET-MAD (PET-MAD-S 1.6, learned from r²SCAN without spin), with D3(BJ) added. From 1 choice of reacting atoms it relaxed 96 poses with the bonds half made, tried to climb from 2 of them to saddles, and drove the bonds from 10 other starts, and found 12 paths, repeats included. 2 of the lowest paths were then tried in DFT. The record gives one that runs downhill from the gas if there is one, and otherwise the lowest, preferring those without side reactions. Each saddle has a negative curvature in DFT, and was followed down on both sides. A lower path, or another reaction altogether, may exist.", "clusters": "A value “on a cluster” is the slab's in HSE06-D3(BJ), plus the named method's less HSE06-D3(BJ)'s on C5H12B, which is cut from each structure around the reacting atoms, with H on its 10 cut bonds. A gas is its own cluster. Those runs are PySCF's, all-electron and scalar-relativistic (X2C), with density fitting and no counterpoise correction. The functionals are in x2c-TZVPPall with added diffuse functions, and the VV10 and rVV10 terms are evaluated on densities that were converged without them. CCSD(T) is on restricted Hartree–Fock orbitals in x2c-TZVPPall, with a frozen core, and without the empty natural orbitals that MP2 and HSE06 hardly fill. MP2 adds those orbitals and the step to x2c-QZVPPall with diffuse functions, without extrapolating. Whatever the cluster leaves out, such as most of a molecule's binding by dispersion, stays the hybrid's. As a test of the cut, the change from r²SCAN+rVV10 to HSE06-D3(BJ) in the barrier differs by 0.01 eV between cluster and slab, or 1% of that value. In six other cases, ωB97M-V's values on a cluster lay a mean 0.07 eV (6%) from its values on the whole slab in our DFT code, mostly binding more, and 0.19 eV (25%) for one adsorption.", "zero_point_terms": "They are harmonic, from the vibrations of 8 atoms at and around the reacting bonds, with all the others held. Each is for r²SCAN+rVV10's own states, and needn't suit a method whose value is between others. DFT's are from central differences of 0.03 Å, which soften the turning of an X–H, so that a free H₂'s or HF's reads up to about 200i cm⁻¹. "}, "known_errors": ["This sort of step missed our check against measurements. Against a barrier that we estimated from the measured lifetime of SiH₃ on Si(001) and an assumed prefactor, with zero-point terms added and the lowest of our mechanisms, r²SCAN+rVV10 was 0.34 eV too low (36% of its size). On the same structures the error was 0.34 eV (37%) in HSE06-D3(BJ), 0.53 eV (56%) in rev-vdW-DF2, 0.40 eV (43%) in RPBE. These checks, and any counts of repeated searches, are from calculations in our DFT code, another code. On our DFT code's structures for 81 cases, VASP's barriers and energies differed from that code's by a mean 0.016 eV in r²SCAN+rVV10 (1.4% of their mean size), by 0.009 eV or less in HSE06-D3(BJ) and RPBE (under 1%), and by 0.031 eV in rev-vdW-DF2 (3%). In the 38 quickest of 64 cases that were repeated whole, r²SCAN+rVV10's values differed by a median 0.013 eV (1%). But three of those searches ended with another path or site, and had values up to fourfold, or 1.5 eV, apart.", "In 94 random steps of this kind, a second search with two to four times the tries found a path more than 0.1 eV lower, or one with no barrier, in 6, where barriers averaged 1.0 eV. Six slower ones hadn't ended, and neither search can find a mechanism that wasn't among its routes.", "In our DFT code, a finer k-mesh moved barriers and reaction energies by under 0.01 eV on average (under 1%), and by 0.17 eV at most.", "Energies are electronic ones, extrapolated to no smearing, with no zero-point, thermal or entropy terms and no spin–orbit coupling. They hold for this slab and coverage, and the slab's size wasn't varied for this case."], "reacting_bonds": {"site_and_mechanism": "the group's H moves to a surface C atom that is two bonds from its site", "bonds_to_form": ["H129–C1"], "bonds_to_break": ["B127–H129"]}, "outcome": "One saddle was found on the path.", "values": [{"quantity": "barrier", "definition": "The energy of the saddle less that of the surface before the step.", "eV": {"r²SCAN+rVV10": 0.95, "CCSD(T) on a cluster": 1.11, "HSE06-D3(BJ)": 1.0, "rev-vdW-DF2": 0.83, "RPBE": 0.88, "ωB97M-V on a cluster": 1.17}, "agreement": "The slab's 3 methods with dispersion span 0.17 eV, or 18% of r²SCAN+rVV10's value.", "zero_point_term_to_add_eV": {"r²SCAN+rVV10": -0.09}}, {"quantity": "reverse barrier", "definition": "The energy of the saddle less that of the path's end.", "eV": {"r²SCAN+rVV10": 0.83, "CCSD(T) on a cluster": 1.09, "HSE06-D3(BJ)": 0.93, "rev-vdW-DF2": 0.72, "RPBE": 0.7, "ωB97M-V on a cluster": 1.06}, "agreement": "The slab's 3 methods with dispersion span 0.21 eV, or 25% of r²SCAN+rVV10's value.", "zero_point_term_to_add_eV": {"r²SCAN+rVV10": -0.12}}, {"quantity": "reaction energy", "definition": "The energy of the path's end less that of the surface before the step. It's negative where the step releases energy. The product is the minimum in which this path ends, and may not be the lowest.", "eV": {"r²SCAN+rVV10": 0.12, "CCSD(T) on a cluster": 0.03, "HSE06-D3(BJ)": 0.06, "rev-vdW-DF2": 0.11, "RPBE": 0.18, "ωB97M-V on a cluster": 0.11}, "agreement": "The slab's 3 methods with dispersion agree on the sign, and span 0.06 eV, or 50% of r²SCAN+rVV10's value. RPBE, without dispersion, has the same sign as r²SCAN+rVV10.", "zero_point_term_to_add_eV": {"r²SCAN+rVV10": 0.03}}], "rate_constants": {"about": "log₁₀ of rates in s⁻¹ over one saddle at one site, by harmonic transition-state theory. Each takes its method's energies, and r²SCAN+rVV10's quantum vibrations of the atoms that the zero-point terms cover, with those under 50 cm⁻¹ raised to that. The spread is that of the methods with dispersion. It isn't the whole error, since tunnelling, other paths, anharmonic motion and the other atoms' entropy are left out. None is given where a barrier is too low for the theory, or from a molecule that the method binds by under 3kT. They haven't been checked against measurements, and aren't rates of growth or etching.", "tables": [{"of": "From the surface before the step over the saddle.", "rates": [{"celsius": 700, "log10_per_second": {"r²SCAN+rVV10": 8.0, "CCSD(T) on a cluster": 7.2, "HSE06-D3(BJ)": 7.8, "rev-vdW-DF2": 8.7, "RPBE": 8.4, "ωB97M-V on a cluster": 6.9}, "spread_in_decades": 1.8}, {"celsius": 900, "log10_per_second": {"r²SCAN+rVV10": 8.8, "CCSD(T) on a cluster": 8.1, "HSE06-D3(BJ)": 8.6, "rev-vdW-DF2": 9.3, "RPBE": 9.1, "ωB97M-V on a cluster": 7.9}, "spread_in_decades": 1.4}, {"celsius": 1100, "log10_per_second": {"r²SCAN+rVV10": 9.4, "CCSD(T) on a cluster": 8.8, "HSE06-D3(BJ)": 9.2, "rev-vdW-DF2": 9.8, "RPBE": 9.7, "ωB97M-V on a cluster": 8.6}, "spread_in_decades": 1.2}]}, {"of": "Backwards from the path's end over the saddle.", "rates": [{"celsius": 700, "log10_per_second": {"r²SCAN+rVV10": 8.9, "CCSD(T) on a cluster": 7.6, "HSE06-D3(BJ)": 8.3, "rev-vdW-DF2": 9.4, "RPBE": 9.5, "ωB97M-V on a cluster": 7.7}, "spread_in_decades": 1.8}, {"celsius": 900, "log10_per_second": {"r²SCAN+rVV10": 9.5, "CCSD(T) on a cluster": 8.4, "HSE06-D3(BJ)": 9.1, "rev-vdW-DF2": 10.0, "RPBE": 10.1, "ωB97M-V on a cluster": 8.5}, "spread_in_decades": 1.6}, {"celsius": 1100, "log10_per_second": {"r²SCAN+rVV10": 10.0, "CCSD(T) on a cluster": 9.1, "HSE06-D3(BJ)": 9.6, "rev-vdW-DF2": 10.4, "RPBE": 10.5, "ωB97M-V on a cluster": 9.2}, "spread_in_decades": 1.3}]}]}, "notes": ["HSE06-D3(BJ)'s exact exchange is on VASP's coarser grid (PRECFOCK = Fast). "], "states": {"about": "All of these are r²SCAN+rVV10's, unless a key names another method. An atom's number is its place in the cell, and a bonded neighbour is any atom within about 1.3 times the sum of the covalent radii, which at a saddle can be a mere contact. Energies count from the surface before the step, with any arriving gas far away. An imaginary wavenumber is from DFT's curvature along a direction that the optimiser's model gave, so its size is roughly a lower limit. Stiff vibrations are the harmonic ones above 1300 cm⁻¹, of the atoms around the reacting bonds alone. An atom's moment is that within its Voronoi cell. A slab's gap and edges are those of the whole thin slab at its k-points, surface states and underside included, so they aren't the material's own. Those points omit Γ, so they can overstate even the slab's gap, and serve only to compare states. The dipole is the whole cell's, and is positive where its positive end is on top. Bader's charges are from VASP's smooth valence density, in basins that critic2 found, and in tests lay up to 0.23 e from those of our DFT code (about 6% of Si's, and 10% of H's). ", "in_order": [{"state": "the surface before the step", "is": "a minimum", "energy_eV": 0.0, "lengths_Å": {"H129–C1": 2.66, "B127–H129": 1.2}, "stiff_vibrations_per_cm": [2548, 2612], "bonded_neighbours_Å": {"C1": "C29 1.49, C18 1.50, C17 1.50", "B127": "H128 1.20, H129 1.20, C6 1.58", "H129": "B127 1.20"}, "bader_charges_e": {"C1": -0.07, "B127": 1.88, "H129": -0.63}, "moments_muB": {"cell": 1.0, "C1": 0.71}, "gap_eV": {"r²SCAN+rVV10": 1.95, "HSE06-D3(BJ)": 2.69}, "band_edges_from_the_vacuum_eV": {"r²SCAN+rVV10": {"highest_filled": -4.19, "lowest_empty": -2.24}, "HSE06-D3(BJ)": {"highest_filled": -4.56, "lowest_empty": -1.87}}, "dipole_e_Å": -0.21}, {"state": "the path's start", "is": "a minimum", "energy_eV": 0.0, "lengths_Å": {"H129–C1": 2.66, "B127–H129": 1.2}}, {"state": "the saddle", "is": "a saddle", "energy_eV": 0.95, "lengths_Å": {"H129–C1": 1.48, "B127–H129": 1.46}, "angles_deg": {"B127–H129–C1": 121}, "imaginary_wavenumber_per_cm": 1484, "stiff_vibrations_per_cm": [1493, 2578], "bonded_neighbours_Å": {"C1": "C18 1.51, C17 1.51, C29 1.52", "B127": "H128 1.20, H129 1.46, C6 1.59", "H129": "B127 1.46"}, "bader_charges_e": {"C1": -0.07, "B127": 1.37, "H129": -0.14}, "moments_muB": {"cell": 1.0, "B127": 0.37, "C1": 0.29}, "gap_eV": {"r²SCAN+rVV10": 1.61, "HSE06-D3(BJ)": 2.23}, "dipole_e_Å": -0.25}, {"state": "the path's end", "is": "a minimum", "energy_eV": 0.12, "lengths_Å": {"H129–C1": 1.11, "B127–H129": 2.56}, "stiff_vibrations_per_cm": [1302, 1311, 2615, 2862], "bonded_neighbours_Å": {"C1": "H129 1.11, C29 1.53, C18 1.53, C17 1.53", "B127": "H128 1.19, C6 1.56", "H129": "C1 1.11"}, "bader_charges_e": {"C1": 0.01, "B127": 1.29, "H129": -0.04}, "moments_muB": {"cell": 1.0, "B127": 0.7}, "gap_eV": {"r²SCAN+rVV10": 1.84, "HSE06-D3(BJ)": 2.66}, "dipole_e_Å": -0.2}]}, "structures": {"about": "Positions in Å of the reacting groups and the atoms that hold them, with the vacuum along +z. The slab is periodic in its plane, so two bonded atoms may be printed a cell apart. The minima and saddles are r²SCAN+rVV10's.", "the path's start": "C1 1.26 0.72 11.58; C6 2.52 2.90 11.75; C17 0.00 1.45 11.21; C18 2.51 1.45 11.21; C29 1.26 -0.72 11.20; B127 2.48 2.83 13.33; H128 3.00 3.64 14.03; H129 1.91 1.93 13.86", "the saddle": "C1 1.27 0.75 11.63; C6 2.50 2.87 11.73; C17 0.00 1.46 11.21; C18 2.52 1.45 11.14; C29 1.26 -0.72 11.23; B127 2.20 2.51 13.25; H128 1.94 3.22 14.18; H129 1.59 1.20 13.01", "the path's end": "C1 1.26 0.72 11.68; C6 2.51 2.90 11.74; C17 0.00 1.45 11.20; C18 2.52 1.45 11.20; C29 1.26 -0.73 11.20; B127 2.55 2.88 13.30; H128 2.00 3.53 14.14; H129 1.26 0.72 12.79"}, "run_times": ["relaxations with the learned potential PET-MAD and D3(BJ) (129 atoms): 45 s on 8 vCPUs (AMD EPYC).", "search for the step's paths with the learned potential PET-MAD and D3(BJ) (129 atoms): 696 s on 16 vCPUs (AMD EPYC).", "single points of a molecule or a capped cluster in HSE06-D3(BJ), ωB97M-V, r²SCAN+rVV10, in a triple-zeta basis, in PySCF, 3 runs (18 atoms): 185 to 221 s each on 8 vCPUs (AMD EPYC).", "CCSD(T) of a molecule or a capped cluster in a triple-zeta basis, with MP2 in a quadruple-zeta one, in PySCF, 3 runs (18 atoms): 329 to 754 s each on 16 vCPUs (AMD EPYC)."]}